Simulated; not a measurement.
{"property": "capture of carriers at a defect's level", "host": "monoclinic HfO₂", "formula": "HfO2", "space_group": "P2_1/c", "defect": "Ba on a site of Hf next to Ba on a site of Hf", "symbol": "Ba_Hf–Ba_Hf", "level": "(+1/0)", "series": ["Capture at the levels of Ba_Hf–Ba_Hf in monoclinic HfO₂", "Capture at the (+1/0) level of Ba_Hf in monoclinic HfO₂, alone and with a neighbouring defect"], "method": "Every value is calculated by DFT, and not measured, in our plane-wave PAW DFT code. Each is under its method's name: the screened hybrid HSE06; DD-r²SCAN, which is r²SCAN with a share of 1/ε∞ = 0.22 of unscreened exact exchange; the middle-range hybrid HISS; or plain r²SCAN, whose gap is too narrow. The cell has 144 sites, on r²SCAN's lattice, with one mean-value k-point and smooth cutoffs centred on 510 eV (HSE06 and HISS) and 540 eV (DD-r²SCAN and r²SCAN). Each charge's start came from a search of many sites, shapes and spins in r²SCAN and HSE06, on an earlier build. HSE06 relaxed those starts. To find two states that a downhill path joins, one charge's structure is then given the other charge and relaxed. Each method relaxed both states at those spins, and followed each along the line through the minima, with closed shells kept unpolarised. Lower electronic states were searched for at both minima's structures, and not at the other points. The points take a looser SCF tolerance than the default, which moved a test's energy by under 0.2 meV. Where the carrier leaves its orbital on the defect, the difference of the two curves is extended as a straight line. Levels have Kumagai and Oba's correction (Phys. Rev. B 89, 195205), and count from that method's own band edges. The ions beyond the cell are added, as a second vibration that a point charge displaces, to the relaxation energies, Huang–Rhys factors, light, barriers and cross-sections. Cross-sections follow Alkauskas, Yan and Van de Walle (Phys. Rev. B 90, 075202), on each method's anharmonic curves. All take HSE06's electron–phonon coupling with the bands within 26 meV of the edge, uncorrected for the cell's charge, and a point charge's Sommerfeld factor at HSE06's harmonic mean mass. That analysis is by our own code. There is no spin–orbit coupling, dispersion term, vibrational entropy or narrowing of the gap by vibrations.", "lab_check": {"result": "This kind missed most of the marks that were set before it was compared with measurements. Only its levels passed. The figures are HSE06's, mostly for Si, Ge and GaN, and no gate oxide or silicon nitride was checked.", "levels": "Passed in HSE06 and DD-r²SCAN, and missed in the other two. 55 of 57 were found, and missed by 0.13 eV on average (10% of the gap), and by up to 0.67. DD-r²SCAN's missed by 0.13, HISS's by 0.18 and r²SCAN's by 0.28. Differences within a host missed by 0.14 eV, which is 90% of their mean size, though those over 0.2 eV had the right sign in 93% of pairs. The only three in oxides (Ga₂O₃ and ZnO) were all about 0.4 eV too shallow (34 to 71% of their depth). HSE06's gaps of GaN and AlN are 8% too narrow, and the other hybrids' 5 to 16% too wide. Oxides' gaps may be further off.", "relaxation_energies": "Missed. 20 were too large by 0.17 eV on average (53% of the measured mean), as an offset and not a factor, and the other hybrids' were larger still. In GaN about 0.07 eV of that comes from how the measured ones are defined. Changes within a host were good to 28%, and those over 0.1 eV had the right sign in 96% of pairs. Ten phonon energies were 37% too low, largely as they leave out the ions beyond the cell.", "light": "Missed. All 16 energies were too low, by 0.45 eV on average (17%; DD-r²SCAN's missed by 12% and HISS's by 11%) and by up to 1.3 in ZnO, though changes over 0.2 eV within a host all had the right sign. Ten widths in GaN were within 11% on average, but their order was unreliable.", "cross_sections": "Missed badly. 30 of 44 got a value. The 16 that release under three times their relaxation energy were off by a median factor of 10, and by up to 10⁵. The other 14 were off by a median factor of about 6,000, and by up to 10¹⁰ or more, nearly all too low, as were all 7 at attractive centres.", "barriers": "Missed. The cross-sections' own had a value for only 11, which missed by 0.02 eV on average, or as much as their size. Of the 16 classical barriers on the curves, 8 were under 0.1 eV, and the rest were 0.12 to 2.3 eV. So a high barrier or a small cross-section here doesn't show that the real capture is slow."}, "known_error": "A random sample, of 69 levels of 25 defects, was repeated in HSE06 in a cell about twice as large, at one k-point. In gaps over 2 eV the levels moved by 0.3% of the gap on average, the relaxation energies by 1.5% of their mean and the barriers by 5% of theirs. In narrower gaps those were 1.3%, 7% and 27%, the last mostly in a few cases. Cross-sections typically moved under twofold, but at worst by over 10⁵ (in Ge). By the later, fuller set of those repeats, about one in nine distances between the minima, and one in seven Huang–Rhys factors, moved by 10% or more. Searching 26 crossings in all coordinates changed their barriers by about 20% of their mean, and lowered 5 by over 0.1 eV. In a small cell, VASP's HSE06 repeated 172 sums of the two relaxation energies to 0.3% of their mean in the wider gaps, and to 0.5% in the narrower. In one more it ended in another electronic state, and was 55% higher. A barrier that rests on an extended curve is rough. Searching 61 defects again, with three times the random moves, found a lower state at 7 of their 183 stable charges (4%).", "definitions": "Q is the mass-weighted distance along the straight line from the higher charge's minimum (x = 0) to the lower's (x = 1). A charge's relaxation energy is its energy at the other's structure above its own minimum. Its phonon energy is from the cell's curvature along Q about that minimum, and its Huang–Rhys factor counts the phonons in its relaxation. A barrier on the curves is the least classical energy at which the two states meet, with the carrier at its band's edge. Tunnelling or a crossing off the line can make a real activation energy far lower, and a repulsive centre's field adds to it. Marcus's is (released − λ)²/4λ, for the mean relaxation energy λ, where the two are within twofold. A capture is inverted if it releases more than the final charge's relaxation energy. Light's energies are vertical ones, between the level and that band's edge. They're given where they lie in the gap and both charges keep the carrier on the defect, and don't show that it glows. A width is at half height, for a Gaussian. It takes one vibration along the line for all those in the cell, and so is narrower than they would give wherever soft and stiff ones both take part. A cross-section is for direct capture by many phonons alone, into one final structure, and is the coefficient over √(3kT/m), with the density-of-states mass. It leaves out capture through excited or hydrogen-like states, other vibrations, Auger capture and light, so a real one can be far larger. The carrier is taken to be in its band, though many oxides trap holes by themselves. A host's atom between the sites, with an empty site beside it, has sometimes just swung aside by about 1 Å, with its bonds whole. A small v is a vacancy.", "notes_with_values_in_HSE06_unless_they_name_another_method": ["In this host HSE06 traps a hole with no defect, about 0.11 eV from its band's edge. So a defect binds one only by as much as its level is deeper than that."], "band_gap_eV": {"HSE06": 5.72, "DD-r²SCAN": 6.58, "HISS": 6.58, "r²SCAN": 4.59}, "level_above_valence_band_eV": {"HSE06": 0.71, "DD-r²SCAN": 1.18, "HISS": 1.19, "r²SCAN": 0.11}, "distance_between_the_minima_u½Å": {"HSE06": 3.16, "DD-r²SCAN": 3.12, "HISS": 3.11, "r²SCAN": 2.89}, "longest_move_of_an_atom_Å": {"HSE06": 0.28, "DD-r²SCAN": 0.26, "HISS": 0.25, "r²SCAN": 0.23}, "part_of_each_relaxation_energy_from_ions_beyond_the_cell_eV": 0.28, "states": [{"charge": 1, "net_spin_μB": 1, "structure_in_HSE06": "One O lies between the sites, with 1 O at 1.43 Å, 2 Hf at 2.05 to 2.63 Å and 2 Ba at 2.56 to 2.65 Å. One O lies between the sites, with 1 O at 1.43 Å, 2 Hf at 2.04 to 2.66 Å and 2 Ba at 2.55 to 2.67 Å. One Ba lies 0.85 Å from a 7-fold site of Hf, with 10 O at 2.32 to 3.25 Å. One Ba lies 0.82 Å from a 7-fold site of Hf, with 10 O at 2.30 to 3.22 Å. A 3-fold site of O is empty, 3.23 Å from the O, 1.26 Å from the O and 2.48 Å from the Ba. A 3-fold site of O is empty, 1.30 Å from the O, 3.21 Å from the O and 1.39 Å from the Ba. The two empty sites are 2.57 Å apart.", "relaxation_is_a_rough_one_from_an_extended_curve_in": "HSE06, DD-r²SCAN and r²SCAN", "relaxation_energy_eV": {"HSE06": 1.06, "DD-r²SCAN": 1.22, "HISS": 1.31, "r²SCAN": 0.68}, "phonon_energy_meV": {"HSE06": 28, "DD-r²SCAN": 29, "HISS": 30, "r²SCAN": 22}, "Huang_Rhys_factor": {"HSE06": 31.0, "DD-r²SCAN": 35.0, "HISS": 37.0, "r²SCAN": 21.0}}, {"charge": 0, "net_spin_μB": 0, "structure_in_HSE06": "One O lies between the sites, with 1 O at 1.43 Å, 2 Hf at 2.04 to 2.66 Å and 2 Ba at 2.56 to 2.66 Å. One O lies between the sites, with 1 O at 1.43 Å, 2 Hf at 2.04 to 2.66 Å and 2 Ba at 2.56 to 2.66 Å. One Ba lies 0.85 Å from a 7-fold site of Hf, with 10 O at 2.31 to 3.27 Å. One Ba lies 0.85 Å from a 7-fold site of Hf, with 10 O at 2.31 to 3.27 Å. A 3-fold site of O is empty, 3.23 Å from the O, 1.30 Å from the O and 2.48 Å from the Ba. A 3-fold site of O is empty, 1.30 Å from the O, 3.23 Å from the O and 1.39 Å from the Ba. The two empty sites are 2.57 Å apart.", "relaxation_energy_eV": {"HSE06": 1.4, "DD-r²SCAN": 1.41, "HISS": 1.45, "r²SCAN": 1.14}, "phonon_energy_meV": {"HSE06": 31, "DD-r²SCAN": 32, "HISS": 33, "r²SCAN": 29}, "Huang_Rhys_factor": {"HSE06": 40.0, "DD-r²SCAN": 39.0, "HISS": 39.0, "r²SCAN": 33.0}}], "electron_capture": {"reaction": "Ba_Hf–Ba_Hf(+1) + e⁻ → Ba_Hf–Ba_Hf(0)", "centre": "attractive", "energy_released_eV": {"HSE06": 5.01, "DD-r²SCAN": 5.4, "HISS": 5.38, "r²SCAN": 4.47}, "barrier_rests_on_an_extended_curve_in": "HSE06", "barrier_on_the_curves_eV": {"DD-r²SCAN": "over 2.5", "HISS": "over 2.5"}, "Marcus's_barrier_eV": {"HSE06": "over 2.5", "DD-r²SCAN": "over 2.5", "HISS": "over 2.5", "r²SCAN": "over 2.5"}, "emitted_light_eV": {"HSE06": 3.62, "DD-r²SCAN": 3.99, "HISS": 3.93, "r²SCAN": 3.33}, "its_width_at_0_K_eV": {"HSE06": 0.58, "DD-r²SCAN": 0.57, "HISS": 0.58, "r²SCAN": 0.56}, "doubts_on_the_cross_section": "In HSE06 the capture releases over three times its relaxation energy, where one vibration gives far too little, and other routes usually take over. An attractive centre often captures much faster through its hydrogen-like states.", "direct_multiphonon_cross_section_at_300_K_cm²": {"HSE06": "under 1e-24", "DD-r²SCAN": "under 1e-24", "HISS": "under 1e-24", "r²SCAN": "under 1e-24"}, "in_HSE06": {"coupling_eV_per_u½Å": 0.0061, "coupling_taken_at": "Ba_Hf–Ba_Hf(+1)", "Sommerfeld_factor_at_300_K": 10.0}}, "hole_capture": {"reaction": "Ba_Hf–Ba_Hf(0) + h⁺ → Ba_Hf–Ba_Hf(+1)", "centre": "neutral", "energy_released_eV": {"HSE06": 0.71, "DD-r²SCAN": 1.18, "HISS": 1.19, "r²SCAN": 0.11}, "barrier_rests_on_an_extended_curve_in": "HSE06, DD-r²SCAN and r²SCAN", "barrier_on_the_curves_eV": {"HSE06": 0.04, "DD-r²SCAN": 0.0, "HISS": 0.0}, "Marcus's_barrier_eV": {"HSE06": 0.06, "DD-r²SCAN": 0.0, "HISS": 0.01, "r²SCAN": 0.17}, "absorbed_light_that_frees_the_carrier_eV": {"HSE06": 2.1, "DD-r²SCAN": 2.59, "HISS": 2.64, "r²SCAN": 1.25}, "doubts_on_the_cross_section": "A value over 1.4e-14 cm² passes what s-wave scattering allows at 300 K, so it only shows that the capture is very fast.", "direct_multiphonon_cross_section_at_300_K_cm²": {"HSE06": 7e-15, "DD-r²SCAN": 2.3e-14, "HISS": 2e-14, "r²SCAN": 1.7e-16}, "its_range_among_the_hybrids_in_decades": 0.5, "in_HSE06": {"coupling_eV_per_u½Å": 0.026, "coupling_taken_at": "Ba_Hf–Ba_Hf(+1)", "Sommerfeld_factor_at_300_K": 1.0, "coefficient_at_300_K_cm³_per_s": 4.6e-08, "cross_section_cm²": {"150 K": 8.2e-15, "450 K": 6.3e-15}, "its_activation_energy_near_300_K_eV": -0.01}}, "agreement_between_methods": {"the_level_lies": {"in the gap's lower half": "HSE06, DD-r²SCAN, HISS and r²SCAN"}, "the_lower_barrier_on_the_curves_is": {"the hole's": "HSE06, DD-r²SCAN, HISS and r²SCAN"}, "the_electron's_capture_is": {"inverted": "HSE06, DD-r²SCAN, HISS and r²SCAN"}, "the_hole's_capture_is": {"not inverted": "HSE06, DD-r²SCAN, HISS and r²SCAN"}, "range_of_λ_among_the_hybrids_as_percent_of_its_mean": 12}, "atoms_in_HSE06": {"orbital_that_takes_the_carrier": "By Löwdin's projections at x = 0.5 and one k-point, which can make like atoms differ, it has 58% on O8 (mostly p) and 16% on O12 (mostly p), and 5% on the half of the atoms that is furthest from the defect.", "bonds_and_near_distances_that_change_most_Å_from_+1_to_0": ["O8–O12 2.33 → 2.67", "Hf4–O8 2.283 → 2.067", "O11–Ba2 3.131 → 3.268", "Hf5–O8 2.076 → 1.956", "Hf5–O15 2.181 → 2.298", "O10–Ba2 2.665 → 2.761", "Hf6–O12 2.184 → 2.105"], "columns": "atom | place at x = 0, in Å from the defect's middle | move to x = 1, in Å | moments at x = 0 and 1, in μB | Bader charges likewise", "nearest_atoms": ["O1 | 1.71 -1.11 -0.46 | -0.01 -0.02 0.01 | 0.00 0.00 | -0.77 -0.77", "Ba1 | -0.60 -0.21 -1.42 | -0.01 -0.02 0.01 | 0.00 0.00 | 1.57 1.57", "Ba2 | 0.60 0.18 1.45 | -0.01 0.07 -0.05 | 0.05 0.00 | 1.59 1.57", "O2 | -1.69 1.13 0.45 | -0.03 0.02 -0.02 | 0.00 0.00 | -0.77 -0.77", "O3 | 2.99 -1.22 0.15 | 0.00 -0.02 -0.02 | 0.00 0.00 | -0.72 -0.72", "O4 | -2.99 1.25 -0.14 | -0.04 0.00 0.00 | 0.00 0.00 | -0.72 -0.72", "Hf1 | -1.75 2.69 1.76 | -0.01 0.00 0.00 | 0.00 0.00 | 2.73 2.72", "Hf2 | 1.74 -2.67 -1.79 | 0.00 0.00 0.00 | 0.00 0.00 | 2.73 2.72", "O5 | 2.05 1.45 2.70 | 0.01 0.01 0.02 | 0.01 0.00 | -1.38 -1.38", "O6 | -2.08 -1.43 -2.73 | -0.01 -0.01 0.00 | 0.00 0.00 | -1.38 -1.38", "O7 | -0.04 2.02 -1.81 | 0.01 -0.02 0.01 | 0.00 0.00 | -1.34 -1.34", "O8 | 0.08 -2.16 1.58 | -0.07 0.17 0.20 | 0.66 0.00 | -0.91 -1.34", "Hf3 | 3.83 0.30 -1.13 | 0.00 0.00 0.00 | 0.00 0.00 | 2.78 2.77", "O9 | 3.24 -1.31 -2.59 | 0.00 0.00 0.00 | 0.00 0.00 | -1.41 -1.41", "O10 | 2.32 -1.32 2.83 | 0.05 0.01 -0.01 | 0.00 0.00 | -1.39 -1.39", "O11 | -0.36 -0.82 4.25 | -0.02 0.02 0.08 | 0.01 0.00 | -1.38 -1.37", "Hf4 | 0.79 -2.44 3.74 | -0.04 0.05 -0.06 | 0.00 0.00 | 2.76 2.76", "Hf5 | -1.86 -2.90 1.51 | 0.14 0.01 0.02 | 0.00 0.00 | 2.73 2.73", "O12 | -0.51 -4.29 0.84 | -0.05 -0.12 -0.02 | 0.20 0.00 | -1.24 -1.36", "O13 | 4.32 1.66 3.38 | 0.01 0.00 0.00 | 0.00 0.00 | -1.35 -1.36", "Hf6 | -1.25 -4.96 -1.10 | 0.00 -0.01 0.01 | 0.01 0.00 | 2.77 2.77", "O14 | -4.36 -1.63 -3.38 | 0.00 -0.01 -0.01 | 0.00 0.00 | -1.35 -1.36", "O15 | -2.85 -3.94 -0.13 | -0.01 -0.01 -0.03 | 0.00 0.00 | -1.40 -1.41"]}, "curves_in_HSE06": {"columns": "x | Q in u½Å | the cell's energy in eV above its own minimum, of Ba_Hf–Ba_Hf(+1) | of Ba_Hf–Ba_Hf(0). Brackets mark a point that the curve leaves out, as one charge's electrons are changing their state there or before it, and a dash one that wasn't obtained.", "points": ["-1.60 | -5.06 | 2.616 | (7.507)", "-1.19 | -3.78 | 1.412 | 5.378", "-0.79 | -2.51 | 0.609 | 3.593", "-0.40 | -1.26 | 0.150 | 2.181", "0.00 | 0.00 | 0.000 | 1.113", "0.25 | 0.79 | 0.056 | 0.626", "0.50 | 1.58 | 0.215 | 0.278", "0.75 | 2.37 | 0.450 | 0.070", "1.00 | 3.16 | (0.650) | 0.000", "1.35 | 4.29 | (0.797) | 0.141", "1.73 | 5.48 | (1.238) | 0.602", "2.11 | 6.69 | – | 1.402", "2.51 | 7.95 | – | 2.603"]}, "host_crystal": {"primitive_cell_Å": ["5.1136 0.0000 -0.0068", "0.0000 5.1816 0.0000", "-0.8647 0.0000 5.2237"], "supercell_matrix": [[-1, 2, -1], [1, 2, 1], [2, -1, -1]], "nearest_image_Å": 12.4, "means_over_directions_in_r²SCAN": {"optical_permittivity": 4.55, "static_permittivity": 17.6, "mean_longitudinal_optical_phonon_meV": 83}, "masses_of_one_band_and_valley_in_HSE06": {"electron": {"density_of_states": 1.6, "harmonic_mean": 1.3}, "hole": {"density_of_states": 3.1, "harmonic_mean": 2.7}}}, "run_times": ["HSE06 relaxation and search for lower electronic states in our DFT code, 3 runs (144 atoms): 32 to 41 s each on one H100.", "HSE06 in our DFT code: both charges' relaxations, the points of both curves, and the searches for lower electronic states (144 atoms): 241 s on one H100.", "HSE06 relaxation of the perfect supercell, and band edges in the primitive cell, in our DFT code (144 atoms): 19 s on one H200.", "HSE06 electron–phonon couplings with the band edges in our DFT code (144 atoms): 178 s on one H100.", "DD-r²SCAN in our DFT code: both charges' relaxations, the points of both curves, and the searches for lower electronic states (144 atoms): 389 s on one H100.", "DD-r²SCAN relaxation of the perfect supercell, and band edges in the primitive cell, in our DFT code (144 atoms): 17 s on one H200.", "HISS in our DFT code: both charges' relaxations, the points of both curves, and the searches for lower electronic states (144 atoms): 306 s on one H100.", "HISS relaxation of the perfect supercell, and band edges in the primitive cell, in our DFT code (144 atoms): 49 s on one H200.", "r²SCAN in our DFT code: both charges' relaxations, the points of both curves, and the searches for lower electronic states (144 atoms): 1,142 s on 32 vCPUs (Intel Xeon 6975P-C).", "r²SCAN relaxation of the perfect supercell, and band edges in the primitive cell, in our DFT code (144 atoms): 20 s on 32 vCPUs (AMD EPYC)."]}